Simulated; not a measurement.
{"formula": "LiNpCl6", "space_group": "R-3", "property": "relaxed structure and formation energy", "method": {"name": "r²SCAN+rVV10", "program": "dft", "known_error": "On compounds of Pa to Cm in our tests, with or without rVV10, it missed over 50 measured formation enthalpies by 0.07 to 0.08 eV per atom and 147 volumes by 2.2% on average."}, "notes": ["A learned potential took the relaxation's first steps, and DFT finished it. No distortion of lower symmetry was looked for, except any that an order of spins or orbitals brings, so the crystal may be unstable against one.", "The values with spin–orbit coupling rest on a further run, with no atom moved and the spins started along c. All the others leave it out. With Pa to Cm we haven't tested the coupling's effect on the formation energy against measurement, and it can differ much between functionals and between programs.", "The hull is built from a list of measured and predicted phases of these elements, in the same method. Most of those were relaxed by a learned potential and then loosely by DFT, which in a few left the potential's cell as it was.", "In our tests the cohesive energies of Th to Cm missed by up to 1 eV per atom.", "The formation energy is relative to bcc Li, α-Np and Cl₂ molecules.", "A partly filled 5f shell has several states in r²SCAN, and a calculation can end in one that is up to 0.1 eV per atom above the lowest, with another gap and another ranking of the magnetic orders.", "The moments on neptunium are the spins alone, without the orbital moment, which opposes the spin and is usually as large or larger. The real moments on neptunium, and their order, may be quite different, or they may vanish.", "Neptunium has no stable isotope, so this crystal is radioactive.", "With spin–orbit coupling a gap in r²SCAN+rVV10 is usually too narrow, so it needn't be nearer the real one than the gap without.", "r²SCAN+rVV10 can choose the wrong magnetic order, or give one to a crystal that really has none."], "caution": "Some of these results are doubtful; see the notes after them.", "structure": {"cell": {"a": 6.283, "c": 17.631}, "sites": [["Li", "3a", 0, 0, 0], ["Np", "3b", 0, 0, 0.5], ["Cl", "18f", 0.007, 0.3428, 0.2504]], "relaxed_in": "r²SCAN+rVV10", "before_relaxation": {"source": "a calculated one from the Open Quantum Materials Database", "space_group": "R-3", "cell": {"a": 6.56, "c": 17.588}, "sites": [["Li", "3a", 0, 0, 0], ["Np", "3b", 0, 0, 0.5], ["Cl", "18f", 0.0067, 0.3683, 0.2496]]}}, "values": {"formation_energy_eV_per_atom": -1.917, "energy_above_hull_meV_per_atom": 19, "cohesive_energy_eV_per_atom": 3.72, "band_gap_eV": 1.01, "gap_is_direct": false, "least_direct_gap_eV": 1.02, "density_g_per_cm3": 3.77, "volume_Å3_per_atom": 25.12, "magnetic_order": "ferromagnetic", "kind_of_order_is_decided_in_this_method": false, "net_moment_μB_per_formula_unit": 2.0, "formation_energy_with_spin_orbit_eV_per_atom": -1.927, "band_gap_with_spin_orbit_eV": 0.74, "dimensions_of_bonding": 3, "is_polar": false, "nearest_neighbours_Å": {"Np–Cl": 2.52, "Li–Cl": 2.57}, "neighbours": {"Li": "6 Cl at 2.57 Å [LiCl₆ octahedron]", "Np": "6 Cl at 2.52 Å [NpCl₆ octahedron]", "Cl": "1 Np at 2.52 Å and 1 Li at 2.57 Å"}, "lowest_mixture_of_other_formulas": [{"formula": "Li2NpCl6", "space_group": "P-31m", "share_of_atoms": 0.562, "formation_energy_eV_per_atom": -2.167, "structure_is_by_analogy": true}, {"formula": "NpCl6", "space_group": "P-3m1", "share_of_atoms": 0.438, "formation_energy_eV_per_atom": -1.637, "structure_is_by_analogy": true}], "energy_above_that_mixture_meV_per_atom": 19}, "notes_on_the_results": {"notes": ["The lowest orders that were compared lie within 1 meV per magnetic atom of each other, so in this method the crystal would order only below about 10 K, if at all, unless other pairs of spins couple more strongly.", "Through its 6 Cl, Li shares corners with 6 Np. Through its 6 Cl, Np shares corners with 6 Li.", "Another structure of this formula, one from Alexandria in space group C2/m, lies 4 meV per atom above the crystal, which counts as a tie, and its volume is about 2% larger.", "The magnetic order is undecided, since the lowest states are too close to rank with confidence.", "The gap depends on the order: in r²SCAN+rVV10 and on the same k-points, another state, with opposed spins and no net moment, has a gap that is 0.05 eV wider.", "The band gap is indirect, from a point near k = (0.62, −0.29, 0.07) to the zone-boundary point k = (0.5, 0, 0.5). Both edges of the gap belong to the majority spin. The least direct gap within one spin lies at a point near k = (0.39, 0.21, 0.52). r²SCAN puts the filled 5f levels of neptunium too high and the empty ones too low, so the real gap may be much wider than r²SCAN's, as it was by 1.5 to 2 eV in our tests of three dioxides. Here k is in the reciprocal axes of the conventional cell.", "A run with spin–orbit coupling can settle in several states, so it was started both afresh and from the saved density of a run without the coupling. The start from the density gives the values with the coupling, since it ended 179 meV per Np atom below the fresh start, which had a gap of 0.09 eV. These starts can't rule out a still lower state. Each run that read the density was on the DFT code, and its time includes a repeat of the run that saved it."]}, "run_times": {"relaxation_and_ground_state": ["The learned potential PET-OMat, first guess at the structure, which DFT may not use (8 atoms): 10 s on 4 vCPUs (AMD EPYC).", "r²SCAN+rVV10 single point, 5 runs: from 25 s (8 atoms, 50 k-points, light settings) to 57 s (8 atoms, 50 k-points, spin-polarised) on 4 vCPUs (Intel Xeon), summing to 3.2 min.", "r²SCAN+rVV10 single point, 4 runs (spin-polarised): from 29 s (16 atoms, 32 k-points, light settings) to 73 s (16 atoms, 108 k-points) on 16 vCPUs (Intel Xeon), summing to 2.7 min.", "r²SCAN+rVV10 relaxation (8 atoms, 50 k-points, spin-polarised, 8 steps): 78 s on 16 vCPUs (Intel Xeon).", "r²SCAN+rVV10 single point with band energies, 2 runs (8 atoms, 6×6×6 k-mesh, spin-polarised): 18 s (bands at 41 k-points) and 20 s (bands at 70 k-points) on 16 vCPUs (Intel Xeon).", "r²SCAN+rVV10 single point with band energies (8 atoms, 50 k-points, bands at 18 k-points, spin-polarised): 84 s on 4 vCPUs (Intel Xeon).", "r²SCAN+rVV10+SOC single point with band energies, 2 runs (8 atoms, 50 k-points): 47 s (bands at 18 k-points) and 2.1 min (with a search for the band edges over many further k-points) on 16 vCPUs (Intel Xeon).", "r²SCAN+rVV10+SOC single point with band energies, 2 runs (8 atoms, 50 k-points): 2.2 min (bands at 18 k-points) and 5.7 min (with a search for the band edges over many further k-points) on 4 vCPUs (Intel Xeon).", "Together these used 2.9 vCPU-hours."]}}